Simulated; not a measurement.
{"formula": "C15H17N3O3S", "space_group": "P-1", "property": "band gap", "method": {"name": "HSE06, without phonons or spin–orbit coupling, but for the values that name the coupling", "program": "dft", "known_error": ""}, "notes": ["Coordinates of k are in the reciprocal axes of the conventional cell."], "values": {"band_gap_eV": 2.72, "gap_type": "indirect", "valence_top_at": "zone-boundary point k = (0.5, 0, 0.5)", "conduction_bottom_at": "Γ", "least_direct_gap_eV": 2.85, "least_direct_gap_at": "zone-boundary point k = (0.5, 0, 0.5)", "band_gap_with_spin_orbit_eV": 2.72}, "structure": {"cell": {"a": 7.512, "b": 7.816, "c": 13.033, "alpha": 87.01, "beta": 87.03, "gamma": 67.58}, "sites": [["C", "2i", 0.0065, 0.3588, 0.4024], ["C", "2i", 0.0196, 0.7986, 0.3069], ["C", "2i", 0.0478, 0.6926, 0.2198], ["C", "2i", 0.0524, 0.1459, 0.1506], ["C", "2i", 0.0755, 0.6794, 0.6933], ["C", "2i", 0.1146, 0.2841, 0.8378], ["C", "2i", 0.1696, 0.7879, 0.3681], ["C", "2i", 0.2363, 0.5669, 0.1968], ["C", "2i", 0.2972, 0.1653, 0.8107], ["C", "2i", 0.3251, 0.0568, 0.7186], ["C", "2i", 0.3546, 0.6636, 0.3424], ["C", "2i", 0.387, 0.5506, 0.257], ["C", "2i", 0.4424, 0.2788, 0.9546], ["C", "2i", 0.4621, 0.1464, 0.8718], ["C", "2i", 0.4821, 0.7493, 0.4853], ["H", "2i", 0.0879, 0.2307, 0.4452], ["H", "2i", 0.1102, 0.5557, 0.5472], ["H", "2i", 0.1024, 0.432, 0.3828], ["H", "2i", 0.0907, 0.3644, 0.9062], ["H", "2i", 0.1395, 0.8751, 0.4336], ["H", "2i", 0.1599, 0.5498, 0.7336], ["H", "2i", 0.1734, 0.7513, 0.6743], ["H", "2i", 0.1984, 0.9578, 0.0401], ["H", "2i", 0.2185, 0.1564, 0.263], ["H", "2i", 0.2608, 0.4814, 0.1306], ["H", "2i", 0.3284, 0.4135, 0.9396], ["H", "2i", 0.4143, 0.2238, 0.0299], ["H", "2i", 0.3883, 0.7142, 0.542], ["H", "2i", 0.3765, 0.2879, 0.4832], ["H", "2i", 0.4231, 0.8971, 0.4652], ["H", "2i", 0.4239, 0.6981, 0.0414], ["H", "2i", 0.4687, 0.5475, 0.7608], ["O", "2i", 0.1599, 0.0839, 0.6646], ["O", "2i", 0.4722, 0.9478, 0.6806], ["O", "2i", 0.489, 0.3577, 0.6045], ["N", "2i", 0.0798, 0.2074, 0.2395], ["N", "2i", 0.2148, 0.0239, 0.1032], ["N", "2i", 0.3794, 0.9883, 0.1518], ["S", "2i", 0.1652, 0.7896, 0.9015]], "relaxed_in": "r²SCAN+rVV10", "starting_structure": "a measured one from the Crystallography Open Database"}, "ground_state": {"method": "r²SCAN+rVV10", "program": "dft", "energy_above_hull_meV_per_atom": 220, "band_gap_eV": 2.09, "magnetic_order": "none"}, "notes_on_the_results": {"notes": ["Spin–orbit coupling doesn't change the gap in r²SCAN on this structure, and so is taken not to change HSE06's.", "The remaining notes are on the crystal's structure and ground state.", "Its volume ends 7% smaller than in the measured structure from which it began. The calculation leaves out thermal and zero-point expansion."]}, "run_times": {"this_property": ["HSE06 single point with band energies (78 atoms, 18 k-points, bands at 6 k-points): 52 s on 32 vCPUs (Intel Xeon).", "r²SCAN single point, 2 runs (78 atoms): 7 s (18 k-points) and 21 s (60 k-points) on 16 vCPUs (AMD EPYC).", "r²SCAN single point with band energies, 3 runs (78 atoms, 18 k-points): from 20 s (bands at 30 k-points) to 45 s (bands at 44 k-points) on 16 vCPUs, summing to 96 s.", "r²SCAN+SOC single point with band energies (78 atoms, 18 k-points, with a search for the band edges over many further k-points): 97 s on 16 vCPUs (AMD EPYC).", "Together these used 87 vCPU-minutes.", "Of these, the runs added for a study of the band edges with spin–orbit coupling (methods run: r²SCAN, r²SCAN+SOC) used 59 vCPU-minutes.", "A calculation may also rest on runs that weren't added for it."]}}